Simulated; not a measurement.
{"formula": "Ba2PdZn7", "space_group": "P-4m2", "property": "plasma frequency and Fermi velocity", "method": {"name": "r²SCAN", "program": "The DFT code and BoltzTraP2 26.3.1", "known_error": "In our tests on 28 metals, its plasma frequencies missed the measured ones by 13% in the median and were mostly too high, most of all in the magnets Fe and FeSn, at 1.7 and 2.6 times the measured."}, "notes": ["BoltzTraP2 interpolated the bands from 252 irreducible k-points. The sums over the Fermi surface are at 300 K, without spin–orbit coupling. The plasma frequency is Drude's, unscreened. All electrons are taken to have one mean free path λ, which isn't calculated. Correlations that make electrons heavier are left out."], "values": {"plasma_frequency_eV": 4.17, "rms_fermi_velocity_1e5_m_per_s": 4.83, "resistivity_times_mean_free_path_1e-16_ohm_m2": 15.1, "lowest_plasma_frequency_eV": 3.41, "highest_plasma_frequency_eV": 4.51, "resistivity_times_mean_free_path_along_best_axis_1e-16_ohm_m2": 12.9, "resistivity_times_mean_free_path_along_worst_axis_1e-16_ohm_m2": 23.3}, "structure": {"cell": {"a": 4.488, "c": 10.757}, "sites": [["Ba", "2g", 0, 0.5, 0.2459], ["Pd", "1a", 0, 0, 0], ["Zn", "1b", 0.5, 0.5, 0], ["Zn", "1c", 0.5, 0.5, 0.5], ["Zn", "1d", 0, 0, 0.5], ["Zn", "2g", 0, 0.5, 0.6201], ["Zn", "2g", 0, 0.5, 0.8812]], "relaxed_in": "r²SCAN", "starting_structure": "a calculated one from the Alexandria database"}, "ground_state": {"method": "r²SCAN", "program": "dft", "energy_above_hull_meV_per_atom": 74, "magnetic_order": "none"}, "notes_on_the_results": {"notes": ["The plasma frequency is 4.51 eV in the ab plane and 3.41 along c, with a root mean square of 4.17. On their own k-mesh, these sums have 0.62 states per eV and atom at the Fermi level.", "The resistivity times λ is 12.9 × 10⁻¹⁶ Ω m² in the ab plane and 23.3 along c, with a harmonic mean of 15.1."]}, "run_times": {"this_property": ["r²SCAN single point with band energies (10 atoms, 196 k-points, bands at 50 k-points): 30 s on 4 vCPUs (AMD EPYC).", "r²SCAN single point with band energies, 4 runs (10 atoms, 196 k-points): from 14 s (bands at 252 k-points) to 37 s (bands at 320 k-points) on 16 vCPUs (AMD EPYC), summing to 99 s.", "BoltzTraP2, band interpolation and Boltzmann transport, 3 runs (10 atoms, 7 bands): from 4 s (50 irreducible k-points) to 5 s (252 irreducible k-points) on 4 vCPUs (AMD EPYC), summing to 14 s.", "Together these used 29 vCPU-minutes."]}}